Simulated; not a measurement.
{"formula": "Ca5Pt2Sn", "space_group": "I4/mcm", "property": "orbital make-up of the electronic states", "method": {"name": "r²SCAN, with Löwdin's projections of the states", "program": "our DFT code", "known_error": "In our tests on 61 crystals, our DFT code and VASP agreed within 0.05 eV on a centre and 1 point on a share nine times in ten, but another choice of orbitals often changes a share by 10 to 60% of itself, and typically moves a centre by 0.1 eV, or by 0.3 for an early metal's d and 0.7 for a metal's p."}, "notes": ["Our DFT code projects the states on free atoms' orbitals, made orthogonal by Löwdin's method, and our own script averages over energy, so counts and shares are approximate.", "A shell's centre is the mean energy of the middle 80% of its filled states, over all its element's atoms, and its marks are the means around their 10% and 90% points. Its count includes its share of the bonds, so a formally empty shell has one too.", "Energies are from the Fermi level, and states are counted down to −12 eV, or −17 for Sn 5s and Sn 5p. A shell may have gaps between its marks, so its centre is a mean and needn't be a level. Weight in a distant band can pull a mark far out, and the centre too.", "Densities of states are of both spins, and are converged to about 5%, except beside narrow peaks and in dips. Those at the Fermi level are averaged over about 0.1 eV, so beside a steep edge they take in its tail.", "The rest of the states lies in shells that aren't named, such as most elements' outer s, or in no orbital, as between the atoms. Most metals' empty p shells aren't projected on, so their neighbours' counts and shares take in part of that weight.", "The empty d shell of Ca is projected on for the shares, and not for the counts.", "The d shell of Ca is wide enough to take in part of the neighbours' states, so its weight at the Fermi level can be too high.", "These states are calculated without spin–orbit coupling, which would split Pt 5d and Sn 5p."], "values": {"filled_shells": {"Pt 5d": {"electrons_per_atom": 9.5, "centre_eV": -3.16, "lower_mark_eV": -3.9, "upper_mark_eV": -2.2}, "Sn 5s": {"electrons_per_atom": 1.7, "centre_eV": -7.26, "lower_mark_eV": -7.5, "upper_mark_eV": -4.8}, "Sn 5p": {"electrons_per_atom": 4.3, "centre_eV": -1.73, "lower_mark_eV": -2.9, "upper_mark_eV": -1.0}}, "states_at_the_fermi_level_per_eV_per_atom": 0.51, "mean_states_per_eV_per_atom_in_ranges_from_the_fermi_level": {"−1.5 to 0 eV": 0.36, "−0.3 to 0 eV": 0.38, "0 to 0.3 eV": 0.7, "0 to 1.5 eV": 0.81}, "shares_at_the_fermi_level_percent": {"Ca 3d": 44, "Sn 5p": 12, "Pt 5d": 6, "Sn 5s": 1, "the rest": 38}, "states_at_the_fermi_level_per_eV_per_atom_of_its_element": {"Ca 3d": 0.36, "Pt 5d": 0.12, "Sn 5s": 0.032, "Sn 5p": 0.48}}, "structure": {"cell": {"a": 7.814, "c": 14.474}, "sites": [["Ca", "4c", 0, 0, 0], ["Ca", "16l", 0.1718, 0.6718, 0.1336], ["Pt", "8h", 0.3757, 0.8757, 0], ["Sn", "4a", 0, 0, 0.25]], "relaxed_in": "r²SCAN", "starting_structure": "a calculated one from the Alexandria database"}, "ground_state": {"method": "r²SCAN", "program": "our DFT code", "energy_above_hull_meV_per_atom": 0, "magnetic_order": "none"}, "notes_on_the_results": {"notes": ["Within 1.5 eV of the Fermi level the density of states, per eV and atom and averaged over about 0.1 eV, is highest (1.26) at +1.25 eV. It stays above half of that from +0.58 to +1.48 eV. Within 1.5 eV of the Fermi level it is lowest (0.018) at −0.90 eV."]}, "run_times": {"this_property": ["Our DFT code, r²SCAN single point with density of states, 2 runs (16 atoms, 5×5×5 k-mesh, 10×10×10 k-mesh for the density of states): 37 s each on 16 vCPUs (AMD EPYC).", "Of these, the runs added for the analysis of the shells (methods run: r²SCAN) used 9.9 vCPU-minutes.", "Of these, the runs added for the analysis of the Fermi level (methods run: r²SCAN) used 9.9 vCPU-minutes.", "A calculation may also rest on runs that weren't added for it."]}}